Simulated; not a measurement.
{"formula": "KPaPd2Sb2", "space_group": "P-3m1", "property": "effective masses", "method": {"name": "r²SCAN+rVV10 without spin–orbit coupling or phonons, as the bare bands' conductivity masses, averaged over each edge's carriers at 300 K", "program": "The DFT code and BoltzTraP2 26.3.1", "known_error": "Our tests don't cover masses that fail their checks, or that are from a gap under 0.1 eV."}, "notes": ["Carrier masses, by BoltzTraP2 on the DFT code's bands in r²SCAN+rVV10 without spin–orbit coupling, whose gap is 0.09 eV. They are averaged over the carriers in all of a band edge's valleys at 300 K, with one relaxation time. The figures in these notes are only a guide, and aren't given as values.", "In reality an actinide's 5f bands are much changed by spin–orbit coupling and by correlation, which are left out, so the figures for any edge that is made of them are only a rough guide.", "The remaining notes are on the crystal's structure and ground state.", "Few compounds of Pa have been made, so a missing competing phase is likelier than usual.", "The ground state's two gaps alone don't show whether spin–orbit coupling has inverted the bands.", "Without spin–orbit coupling, a narrow gap in r²SCAN+rVV10 of a compound of Sb, Te, Hg or Tl can be too wide as well as too narrow."], "caution": "Some of these results are doubtful; see the notes after them.", "structure": {"cell": {"a": 4.534, "c": 8.797}, "sites": [["K", "1a", 0, 0, 0], ["Pa", "1b", 0, 0, 0.5], ["Pd", "2d", "1/3", "2/3", 0.3229], ["Sb", "2d", "1/3", "2/3", 0.7221]], "relaxed_in": "r²SCAN+rVV10", "starting_structure": "a calculated one from the Alexandria database"}, "values": {"electron_mass_mₑ": null, "hole_mass_mₑ": null}, "ground_state": {"method": "r²SCAN+rVV10", "program": "dft", "energy_above_hull_meV_per_atom": 14, "magnetic_order": "none"}, "notes_on_the_results": {"notes": ["Electrons, whose edge lies at A: 0.18 mₑ in the ab plane and 13.6 along c, with a harmonic mean of 0.27. Their density-of-states mass, with all bands and valleys, is 0.47 mₑ. At the edge's own wavevector, the next band lies 0.82 eV higher. Among the states within 0.1 eV of the edge, that vertical distance falls to about 0.72 eV.", "Holes, whose edge lies at Γ: 0.61 mₑ in the ab plane and 35.0 along c, with a harmonic mean of 0.91. Their density-of-states mass, with all bands and valleys, is 3.14 mₑ. Two bands meet at the edge, to within 5 meV.", "With a gap under 0.1 eV the masses are unsure, since a slight error in the levels could close it, or change a light mass greatly."]}, "run_times": {"this_property": ["r²SCAN+rVV10 single point with band energies, 2 runs (6 atoms, 375 k-points): 15 s (bands at 50 k-points) and 16 s (bands at 1 k-point) on 4 vCPUs (Intel Xeon).", "r²SCAN+rVV10 single point with band energies, 5 runs (6 atoms, 375 k-points): from 12 s (bands at 167 k-points) to 15 s (bands at 320 k-points) on 16 vCPUs (Intel Xeon), summing to 67 s.", "BoltzTraP2, band interpolation and Boltzmann transport (6 atoms, 7 bands, 606 irreducible k-points): 37 s on 4 vCPUs (AMD EPYC).", "Together these used 22 vCPU-minutes."]}}